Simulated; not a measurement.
{"formula": "Hf4RuRh3", "space_group": "P4/mmm", "property": "relaxed structure and formation energy", "method": {"name": "r²SCAN", "program": "dft", "known_error": "On alloys and other crystals with few anions or none in our tests, it missed measured formation enthalpies by 0.05 eV per atom and volumes by 1.5% on average. Its competing phases and elements may have used any of our builds. Put on one zero, their energies agreed within 0.13 meV per atom in nine of ten, but about one magnetic run in fifty ended in another state."}, "notes": ["The values with spin–orbit coupling rest on a further run, with no atom moved. All the others leave it out.", "The hull is built from a list of measured and predicted phases of these elements, in the same method. Most of those were relaxed by a learned potential and then loosely by DFT, which in a few left the potential's cell as it was.", "In our tests the cohesive energies of 22 transition metals missed by 0.4 eV per atom on average, and a compound carries its elements' errors in proportion.", "The states at the Fermi level are averaged over about 0.1 eV.", "A label such as Hf1 counts that element's sites, in the structure's order.", "The formation energy is relative to hcp Hf, hcp Ru and fcc Rh.", "Our list of phases has no other structure of this formula, so none was compared."], "structure": {"cell": {"a": 3.265, "c": 12.843}, "sites": [["Hf", "2g", 0, 0, 0.1248], ["Hf", "2g", 0, 0, 0.3752], ["Ru", "1c", 0.5, 0.5, 0], ["Rh", "1d", 0.5, 0.5, 0.5], ["Rh", "2h", 0.5, 0.5, 0.2505]], "relaxed_in": "r²SCAN", "before_relaxation": {"source": "a guess, made by putting other elements into a known structure and scaling its cell", "space_group": "P4/mmm", "cell": {"a": 3.156, "c": 13.955}, "sites": [["Hf", "2g", 0, 0, 0.1116], ["Hf", "2g", 0, 0, 0.369], ["Ru", "1c", 0.5, 0.5, 0], ["Rh", "1d", 0.5, 0.5, 0.5], ["Rh", "2h", 0.5, 0.5, 0.2384]]}}, "values": {"formation_energy_eV_per_atom": -0.868, "energy_above_hull_meV_per_atom": 57, "cohesive_energy_eV_per_atom": 6.88, "band_gap_eV": 0.0, "states_at_fermi_level_per_eV_per_atom": 0.78, "unenhanced_sommerfeld_coefficient_mJ_per_K2_per_mol_of_atoms": 1.83, "density_g_per_cm3": 13.63, "volume_Å3_per_atom": 17.12, "magnetic_order": "none", "formation_energy_with_spin_orbit_eV_per_atom": -0.876, "band_gap_with_spin_orbit_eV": 0.0, "states_at_fermi_level_with_spin_orbit_per_eV_per_atom": 0.78, "dimensions_of_bonding": 3, "is_polar": false, "nearest_neighbours_Å": {"Hf–Rh": 2.81, "Hf–Ru": 2.81}, "neighbours": {"Hf1": "4 Ru at 2.81 Å, 4 Rh at 2.82 Å and 6 Hf (1 at 3.21, 1 at 3.22 and 4 at 3.27 Å)", "Hf2": "8 Rh at 2.81 Å and 6 Hf (1 at 3.21, 1 at 3.22 and 4 at 3.27 Å)", "Ru": "8 Hf at 2.81 Å, 2 Rh at 3.22 Å and 4 Ru at 3.27 Å", "Rh1": "8 Hf at 2.81 Å and 6 Rh (2 at 3.20 and 4 at 3.27 Å)", "Rh2": "8 Hf (4 at 2.81 and 4 at 2.82 Å), 5 Rh (1 at 3.20 and 4 at 3.27 Å) and 1 Ru at 3.22 Å"}, "lowest_mixture_of_other_formulas": [{"formula": "HfRh", "space_group": "Cmcm", "share_of_atoms": 0.75, "formation_energy_eV_per_atom": -0.946, "structure_is_by_analogy": true}, {"formula": "HfRu", "space_group": "Pm-3m", "share_of_atoms": 0.25, "formation_energy_eV_per_atom": -0.864, "structure_is_from": "the Materials Project"}], "energy_above_that_mixture_meV_per_atom": 57}, "notes_on_the_results": {"notes": ["DFT reaches this structure both by itself and after a learned potential has taken the relaxation's first steps. No distortion of lower symmetry was looked for, except any that an order of spins or orbitals brings, so the crystal may be unstable against one.", "No lower state came from starting with parallel or opposed spins."]}, "run_times": {"relaxation_and_ground_state": ["The learned potential PET-MAD, first guess at the structure, which DFT may not use (8 atoms): 12 s on 4 vCPUs (AMD EPYC).", "r²SCAN single point, 11 runs: from 16 s (8 atoms, 256 k-points, light settings) to 77 s (16 atoms, 128 k-points, spin-polarised, light settings) on 4 vCPUs (Intel Xeon), summing to 7.6 min.", "r²SCAN single point (16 atoms, 128 k-points, spin-polarised, light settings): 9 s on 16 vCPUs (AMD EPYC).", "r²SCAN relaxation, 3 runs (8 atoms): from 13 s (98 k-points, 2 steps) to 32 s (256 k-points, 5 steps) on 4 vCPUs (Intel Xeon), summing to 75 s.", "r²SCAN relaxation (8 atoms, 676 k-points, 6 steps): 17 s on 16 vCPUs (Intel Xeon).", "r²SCAN single point with band energies (8 atoms, 324 k-points, bands at 175 k-points): 37 s on 4 vCPUs (Intel Xeon).", "r²SCAN single point with density of states (8 atoms, 243 k-points, 1,944-point k-mesh for the density of states): 29 s on 4 vCPUs (Intel Xeon).", "r²SCAN+SOC single point with density of states (8 atoms, 243 k-points, 1,944-point k-mesh for the density of states): 55 s on 16 vCPUs (Intel Xeon).", "Together these used 62 vCPU-minutes."]}}